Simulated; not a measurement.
{"formula": "La3AgSnS7", "space_group": "P6_3", "property": "Seebeck coefficient against doping and temperature", "of": {"carriers": "electrons"}, "method": {"name": "Boltzmann equation at a constant relaxation time, on HSE06's bands with spin–orbit coupling, as our own script fitted them to its levels and r²SCAN's", "program": "The DFT code and BoltzTraP2 26.3.1", "known_error": "In our only tests with gaps over 1 eV in r²SCAN, on three oxides and TiCoSb, whose gaps reach 2.2 eV, it fell short of all 14 measured coefficients, typically by a third. Our checks add no k-points between the lines that a note describes, so a value can occasionally be off by several times what they show, above all where many bands cross near an edge, as in a supercell."}, "notes": ["Each mass is that of one parabolic band with as many electrons and the same conductivity or Seebeck coefficient.", "The values without an axis are for grains of all orientations side by side.", "While one sign of carrier conducts, the coefficient depends on how the relaxation time changes with energy, and not on its length. The second set of values has scattering in proportion to the density of states, which in doped crystals missed measurements by more, nearly always falling short, and sometimes had the wrong sign.", "Doping only moves the Fermi level in the static crystal's bands, which is crude at 10²¹ per cm³. Phonon drag and polarons are left out, and whether the crystal can be so doped or so heated isn't calculated.", "The remaining notes are on the crystal's structure and ground state.", "r²SCAN puts Cu's and Ag's filled d levels too high, so such a compound's gap is typically 0.6 to 1.1 eV too narrow, and can close."], "values": {"net_doping_per_cm3": [1e+18, 1e+19, 1e+20, 1e+21], "seebeck_coefficient_microvolt_per_K": {"300 K": [-555, -359, -182, -71], "600 K": [-669, -471, -278, -107], "900 K": [-719, -521, -324, -136]}, "seebeck_coefficient_with_scattering_by_density_of_states_microvolt_per_K": {"300 K": [-484, -288, -110, -17], "600 K": [-584, -386, -195, -47], "900 K": [-648, -450, -255, -87]}, "seebeck_coefficient_by_axis_microvolt_per_K": {"a": {"300 K": [-541, -344, -163, -47], "600 K": [-640, -442, -249, -79], "900 K": [-691, -493, -297, -112]}, "c": {"300 K": [-573, -378, -204, -86], "600 K": [-694, -497, -303, -122], "900 K": [-738, -540, -342, -149]}}, "conductivity_over_relaxation_time_1e18_per_ohm_m_s": {"300 K": [0.029, 0.29, 2.8, 22], "600 K": [0.023, 0.23, 2.3, 18], "900 K": [0.018, 0.18, 1.8, 14]}, "conductivity_over_relaxation_time_by_axis_1e18_per_ohm_m_s": {"a": {"300 K": [0.025, 0.25, 2.3, 13], "600 K": [0.017, 0.16, 1.5, 9.6], "900 K": [0.011, 0.11, 1.1, 7.5]}, "c": {"300 K": [0.038, 0.38, 3.9, 41], "600 K": [0.037, 0.37, 3.7, 34], "900 K": [0.032, 0.32, 3.1, 28]}}, "fermi_level_above_the_conduction_band_bottom_eV": {"300 K": [-0.1, -0.04, 0.03, 0.16], "600 K": [-0.27, -0.15, -0.02, 0.14], "900 K": [-0.47, -0.29, -0.11, 0.1]}, "conductivity_mass_in_electron_masses": {"300 K": [0.96, 0.96, 1.0, 1.3], "600 K": [1.2, 1.2, 1.2, 1.6], "900 K": [1.6, 1.6, 1.6, 2.0]}, "seebeck_mass_in_electron_masses": {"300 K": [1.6, 1.6, 1.8, 2.5], "600 K": [1.9, 1.9, 2.0, 1.9], "900 K": [1.9, 1.9, 1.9, 1.8]}, "highest_power_factor_over_relaxation_time_1e10_W_per_m_K2_s": {"300 K": 13, "600 K": 25, "900 K": 29}, "doping_at_that_power_factor_per_cm3": {"300 K": 6e+20, "600 K": 4e+20, "900 K": 5e+20}, "seebeck_coefficient_at_that_power_factor_microvolt_per_K": {"300 K": -95, "600 K": -165, "900 K": -185}, "with_a_coefficient_of_at_least_100_microvolt_per_K": {"highest_power_factor_over_relaxation_time_1e10_W_per_m_K2_s": {"300 K": 13}, "doping_at_that_power_factor_per_cm3": {"300 K": 5e+20}, "seebeck_coefficient_at_that_power_factor_microvolt_per_K": {"300 K": -101}}, "gap_of_these_bands_eV": 2.94}, "structure": {"cell": {"a": 10.486, "c": 6.049}, "sites": [["Ag", "2a", 0, 0, 0], ["La", "6c", 0.1311, 0.359, 0.0654], ["Sn", "2b", "1/3", "2/3", 0.6435], ["S", "2b", "1/3", "2/3", 0.2541], ["S", "6c", 0.0953, 0.5788, 0.8108], ["S", "6c", 0.1003, 0.2664, 0.5392]], "relaxed_in": "r²SCAN", "starting_structure": "a calculated one from the Materials Project"}, "ground_state": {"method": "r²SCAN", "program": "dft", "energy_above_hull_meV_per_atom": 0, "magnetic_order": "none"}, "notes_on_the_results": {"notes": ["The bands are r²SCAN's, corrected by a fit to HSE06's own levels at 34 k-points. Near the edges the fit misses a point that is left out of it by about 7 meV, on average.", "The bands have a gap of 2.94 eV, against a gap of 2.38 eV in r²SCAN with spin–orbit coupling. HSE06 places f bands only roughly, so these results would be unreliable if the narrow f bands of La lay near a band edge, which this calculation doesn't tell.", "Within 0.3 eV of their bottom, the conduction bands have minima at K (2 valleys), at a point near k = (0, 0, 0.32) (2 valleys, 0.10 eV higher), at H (one valley, in one spin–orbit branch, 0.23 eV higher) and at M (3 valleys, 0.29 eV higher). Here k is in the reciprocal axes of the conventional cell. Valleys with a barrier of under 15 meV between them count as one. Where the coupling parts the spins, a valley that is named for a point may lie beside it. Where two bands cross, the interpolation can make the crossing look like a valley.", "The sums count the calculated bands' states within 1.2 eV of the band edges, with BoltzTraP2's limit on the Fermi function's argument (fd._FD_XMAX) set to 60. For the second set, our script finds the mean squared velocity at each energy in bins of 0.005 meV, on up to eight randomly shifted k-meshes.", "BoltzTraP2 interpolated the bands from 379 k-points that symmetry leaves distinct, and misses further points near the edges by about 3 meV. The crystal's lattice planes lie up to 9.1 Å apart, so each k-point near a band edge was put on a line of 16 across the zone, at right angles to those planes. As a check, the sums were repeated with lines of half as many, with other random shifts. That changes the given tables of Seebeck coefficients and conductivities by 2% or less, with a coefficient's size taken as at least 86 μV/K and at most 500.", "The highest power factor is sought among the dopings of 10¹⁷ to 10²¹ per cm³ that give the coefficient the carriers' own sign, and leave the Fermi level within 0.5 eV of the gap. At 300 K its coefficient is under 100 μV/K in size, so the carriers' own conduction of heat would leave a poor thermoelectric."]}, "run_times": {"this_property": ["r²SCAN+SOC single point with band energies, 7 runs (24 atoms, 36 k-points): from 33 s (bands at 4 k-points) to 2.0 min (bands at 42 k-points) on 16 vCPUs (AMD EPYC), summing to 10 min.", "Gaussian-process model of a hybrid's correction to the bands, 3 runs: 2 s each on 4 vCPUs (AMD EPYC), summing to 6 s.", "HSE06+SOC single point with band energies, 5 runs (24 atoms, 12 k-points, bands at 6 k-points, light settings): 6.3 to 7.7 min each on 32 vCPUs (AMD EPYC), summing to 36 min.", "r²SCAN+SOC single point with band energies, 4 runs (24 atoms, 36 k-points, bands at 64 k-points): 2.9 to 8.2 min each on 16 vCPUs (Intel Xeon), summing to 23 min.", "BoltzTraP2, band interpolation and Boltzmann transport, 2 runs (24 atoms): 34 s (60 bands, 216 irreducible k-points) and 38 s (62 bands, 379 irreducible k-points) on 4 vCPUs (Intel Xeon).", "BoltzTraP2, band interpolation and search for valleys (24 atoms, 62 bands, 129 irreducible k-points): 2 s on 4 vCPUs (Intel Xeon).", "Together these used 28 vCPU-hours."]}}